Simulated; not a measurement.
{"formula": "Ca2IrPdN", "space_group": "P4/mmm", "property": "Bader charges", "method": {"name": "r²SCAN, with Bader's analysis of the density", "program": "our DFT code", "known_error": "In our tests on over 100 crystals, our DFT code's and VASP's mean charges of an element differed by 0.01 e in the median, and by about 0.3 e at most, in perchlorates, where our DFT code's match a calculation with all the electrons."}, "notes": ["A Bader charge is not an oxidation state: in a salt it's usually smaller, and in an alloy it also counts how the atoms share the space.", "Our own script averages the atoms' charges, and gives any maximum of the density on a bond between two like atoms of a non-metal or metalloid to those atoms.", "Electrons between the atoms, as in an electride, count as an atom's unless the density has a maximum there.", "The values leave out spin–orbit coupling."], "structure": {"cell": {"a": 5, "c": 3.725}, "sites": [["Ca", "2e", 0, 0.5, 0.5], ["Ir", "1a", 0, 0, 0], ["Pd", "1c", 0.5, 0.5, 0], ["N", "1b", 0, 0, 0.5]], "relaxed_in": "r²SCAN", "starting_structure": "a calculated one from the Alexandria database"}, "values": {"mean_charges_e": {"Ca": 1.41, "Ir": -0.29, "Pd": -1.16, "N": -1.36}, "mean_basin_volumes_Å3": {"Ca": 13.0, "Ir": 25.1, "Pd": 30.3, "N": 11.6}}, "ground_state": {"method": "r²SCAN", "program": "our DFT code", "energy_above_hull_meV_per_atom": 47, "magnetic_order": "none"}, "run_times": {"this_property": ["Our DFT code, r²SCAN single point with Bader charges (5 atoms, 882 k-points): 13 s on 4 vCPUs (AMD EPYC)."]}}